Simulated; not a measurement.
{"formula": "Y4Rh3Zn", "space_group": "P4/mmm", "property": "optical response and colour of a metal", "method": {"name": "r²SCAN", "program": "dft", "known_error": "In our tests on 21 metals, its reflectance near 633 nm missed the measured one by 4 percentage points in the median, but by 19 to 28 in copper, TiN and AuAl₂, and in an earlier test by 38 in VN."}, "notes": ["The spectrum is that of independent particles, without local fields or spin–orbit coupling. The free electrons' damping isn't calculated, but taken as 0.1 eV. The transitions between bands are smeared by 0.1 eV, and their lifetimes, which would smooth peaks and dips, are left out.", "A reflectance is a flat surface's at normal incidence, and the colour is that of its mirror reflection in daylight. They and ε are means over polarisations. The film is free-standing and has that mean ε, and the sunlight is AM1.5G. The sphere is far smaller than the wavelength, and a value for a range is a mean over photon energy.", "The lowest plasmon is taken as the first energy at which ε₁ rises through zero with an ε₂ under 2, or under 5 if that zero is sharp. The strongest peak of energy loss can lie far higher. Over 8 eV ε₁ often grazes zero, so the plasmon can be many eV wide, and another zero could have counted. Its energy hasn't been tested against measurement."], "values": {"unscreened_plasma_energy_of_free_electrons_eV": 4.9, "polarisation_of_plasmon_and_onset": "none, as they are those of the mean ε", "lowest_plasmon_eV": 11.36, "interband_onset_eV": null, "reflectance_percent": {"450 nm": 39, "550 nm": 39, "633 nm": 47, "650 nm": 50}, "permittivity_at_633_nm": {"ε1": -2.6, "ε2": 8.5}, "interband_ε2": {"0.5 eV": 59, "0.75 eV": 40, "1 eV": 29, "1.25 eV": 17, "1.5 eV": 11, "2 eV": 8.2, "3 eV": 10, "5 eV": 10}, "plasmonic_quality_−ε1/ε2_at_633_nm": 0.3, "colour_CIELAB": {"L*": 70, "a*": 5, "b*": 1, "C*": 5}, "sunlight_absorbed_by_an_opaque_piece_percent": 40, "daylight_through_a_10_nm_film_percent": 43, "width_of_hyperbolic_range_eV": 0.0, "absorption_of_a_small_sphere_in_water_um2_per_um3": {"400 to 700 nm": 23, "700 to 1350 nm": 7.0}, "mean_interband_ε2_from_800_to_2500_nm": 29}, "structure": {"cell": {"a": 4.862, "c": 6.953}, "sites": [["Y", "4i", 0, 0.5, 0.2434], ["Rh", "1a", 0, 0, 0], ["Rh", "1b", 0, 0, 0.5], ["Rh", "1c", 0.5, 0.5, 0], ["Zn", "1d", 0.5, 0.5, 0.5]], "relaxed_in": "r²SCAN", "starting_structure": "a calculated one from the Alexandria database"}, "ground_state": {"method": "r²SCAN", "program": "dft", "energy_above_hull_meV_per_atom": 33, "magnetic_order": "none"}, "notes_on_the_results": {"notes": ["The mean ε₁ first rises through zero at 2.20 eV, but with an ε₂ of 9.0 that is too damped to count as a plasmon. The lowest zero that is sharp, or has little loss, is the plasmon at 11.36 eV.", "Up to 8 eV, the mean ε₂ of the transitions between bands has a local peak of 11 at 4.4 eV. It is already over 1 at 0.3 eV, the lowest energy that is looked at, so no onset is given. A clear window, in which it stays under 1 just above the plasmon, is looked for only where the plasmon lies under 5 eV.", "Between 0.5 and 5 eV, a small sphere of it in water absorbs with its most prominent peak at 1.96 eV, where its cross-section for each volume is 24 μm² per μm³ and ε is −2.6 + 8.0i. By 5 eV that cross-section has risen further, to 46. The sphere's plasmon needs ε₁ near −3.5 and a small ε₂.", "From 4.77 eV to 5.13 eV, ε₁ is negative for one polarisation and positive for another. But to count as hyperbolic it has to be larger in size than ε₂ in both, and no such range is 0.05 eV wide. Within that stretch it comes nearest at 5.03 eV, where ε is 0.58 + 10i across c and −0.59 + 10i along c.", "The remaining notes are on the crystal's structure and ground state.", "Another structure of this formula, one built by analogy with a form of Y₄RuRh₃, in space group Pmmm, lies 17 meV per atom below the crystal."]}, "run_times": {"this_property": ["r²SCAN single point with independent-particle optics (8 atoms, 392 k-points, 196-point k-mesh for the optics, 138 bands, k·p interpolation between the k-points): 1.7 min on 4 vCPUs (Intel Xeon)."]}}